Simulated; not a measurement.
{"formula": "Sc3CoPd", "space_group": "Fmmm", "property": "plasma frequency and Fermi velocity", "method": {"name": "r²SCAN", "program": "The DFT code and BoltzTraP2 26.3.1", "known_error": "In our tests on 28 metals, its plasma frequencies missed the measured ones by 13% in the median and were mostly too high, most of all in the magnets Fe and FeSn, at 1.7 and 2.6 times the measured."}, "notes": ["BoltzTraP2 interpolated the bands from 3660 irreducible k-points. The sums over the Fermi surface are at 300 K, without spin–orbit coupling. The plasma frequency is Drude's, unscreened. All electrons are taken to have one mean free path λ, which isn't calculated. Correlations that make electrons heavier are left out.", "The remaining notes are on the crystal's structure and ground state.", "r²SCAN puts the magnetic metals Cr, Fe and Co too low in energy beside many of their compounds, so one that has been made can seem unstable, most of all where that element is among its competing phases."], "structure": {"cell": {"a": 5.706, "b": 9.226, "c": 14.011}, "sites": [["Sc", "8i", 0, 0, 0.1884], ["Sc", "16m", 0, 0.1859, 0.3905], ["Co", "8f", 0.25, 0.25, 0.25], ["Pd", "8g", 0.2302, 0, 0]], "relaxed_in": "r²SCAN", "starting_structure": "a calculated one from the Alexandria database"}, "values": {"plasma_frequency_eV": 1.93, "rms_fermi_velocity_1e5_m_per_s": 2.45, "resistivity_times_mean_free_path_1e-16_ohm_m2": 35.8, "lowest_plasma_frequency_eV": 1.59, "highest_plasma_frequency_eV": 2.22, "resistivity_times_mean_free_path_along_best_axis_1e-16_ohm_m2": 30.3, "resistivity_times_mean_free_path_along_worst_axis_1e-16_ohm_m2": 48.8}, "ground_state": {"method": "r²SCAN", "program": "dft", "energy_above_hull_meV_per_atom": 95, "magnetic_order": "none"}, "notes_on_the_results": {"notes": ["The plasma frequency is 2.22 eV along a, 1.92 along b and 1.59 along c, with a root mean square of 1.93. On their own k-mesh, these sums have 0.44 states per eV and atom at the Fermi level.", "The resistivity times λ is 30.3 × 10⁻¹⁶ Ω m² along a, 33.1 along b and 48.8 along c, with a harmonic mean of 35.8."]}, "run_times": {"this_property": ["r²SCAN single point with band energies, 12 runs (10 atoms, 240 k-points): from 10 s (bands at 195 k-points) to 44 s (bands at 1,220 k-points) on 16 vCPUs, summing to 4.3 min.", "BoltzTraP2, band interpolation and Boltzmann transport, 4 runs (10 atoms, 8 bands): from 3 s (79 irreducible k-points) to 15 s (1,337 irreducible k-points) on 4 vCPUs (AMD EPYC), summing to 27 s.", "BoltzTraP2, band interpolation and Boltzmann transport (10 atoms, 8 bands, 3,660 irreducible k-points): 2.2 min on 32 vCPUs (AMD EPYC).", "Together these used 2.3 vCPU-hours."]}}